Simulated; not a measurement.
{"formula": "KGeSb", "space_group": "R3m", "property": "refractive index and optical absorption", "method": {"name": "r²SCAN+rVV10 by independent particles, moved to HSE06's gap, without excitons, local fields, phonons or spin–orbit coupling", "program": "dft", "known_error": "In our tests on 54 crystals with direct gaps over 1.2 eV, it missed the refractive index measured below the gap by 3% on average, while Abbe numbers were about a quarter too high, and absorption near the edge was often only half the measured."}, "notes": ["If p, d or f levels of Sb form a band edge, spin–orbit coupling mixes them, which can shrink the spread between polarisations.", "Coordinates of k are in the reciprocal axes of the conventional cell.", "The remaining notes are on the crystal's structure and ground state.", "Without spin–orbit coupling, a narrow gap in r²SCAN+rVV10 of a compound of Sb, Te, Hg or Tl can be too wide as well as too narrow."], "caution": "Some of these results are doubtful; see the notes after them.", "structure": {"cell": {"a": 4.121, "c": 19.283}, "sites": [["K", "3a", 0, 0, 0], ["Ge", "3a", 0, 0, 0.2064], ["Sb", "3a", 0, 0, 0.8047]], "relaxed_in": "r²SCAN+rVV10", "starting_structure": "a calculated one from the Alexandria database"}, "values": {"refractive_index_at_long_wavelengths": 3.21, "electronic_permittivity": 10.3, "refractive_index_at_589_nm": 4.11, "refractive_index_at_589_nm_by_polarisation": {"across c": 4.55, "along c": 3.06}, "birefringence_at_long_wavelengths": 0.593, "birefringence_at_589_nm": 1.492, "abbe_number": null, "onset_of_direct_absorption_at_1_per_μm_eV": 1.45, "onset_above_band_gap_eV": 0.59, "onset_of_direct_absorption_at_10_per_μm_eV": 1.97, "direct_absorption_at_589_nm_per_μm": 18, "efficiency_of_an_ideal_solar_cell_0.5_μm_thick_by_direct_absorption_percent": 20.1}, "ground_state": {"method": "r²SCAN+rVV10", "program": "dft", "energy_above_hull_meV_per_atom": 38, "magnetic_order": "none"}, "notes_on_the_results": {"notes": ["Every transition is moved up by 0.24 eV, which makes the least direct gap 0.91 eV, as in HSE06. The band gap in HSE06 is 0.86 eV, and without phonons nothing is absorbed between the two.", "The transition across r²SCAN+rVV10's least direct gap, at the zone-boundary point k = (0, 0, 1.5), is allowed: its Kane energy 2|p|²/m is 1.57 eV, as a mean over polarisations (0.00 across c and 4.7 along c).", "Direct absorption that is under 1 per μm, but can still matter in a thick piece, begins at the least direct gap of 0.91 eV.", "Some polarisation reaches 1 per μm at 0.98 eV, and at 1.48 eV all of them do, a spread of 0.50 eV. By axis, it is first reached at 1.48 eV across c and 0.98 eV along c.", "Up to 8 eV, the mean ε₂, smoothed by 0.1 eV, has peaks of 18 at 3.0 eV and 19 at 3.4 eV.", "Light of 589 nm lies above the direct gap, so the index there is the real part of a complex one, which we haven't tested and which can change fast with the wavelength. The mean index rises by 0.0194 from 656 to 486 nm, for an Abbe number of 160.0, which doesn't count, since the crystal absorbs at or near those wavelengths.", "Sunlight (AM1.5G) offers 52.2 mA/cm² above the band gap of 0.86 eV, of which a film 500 nm thick on a mirror, with no reflection at its front, absorbs 38.7 by direct transitions. With only the radiative loss of a perfect absorber with that gap, a film's efficiency would be 20.1%.", "Spin–orbit coupling, which is left out, narrows the least direct gap by 0.08 eV, and may move the onsets by as much.", "The onsets share the error of HSE06's gap. In our tests on 27 semiconductors to which it gave under 1 eV, HSE06 missed the measured gap by 0.2 eV on average."]}, "run_times": {"this_property": ["HSE06 single point with band energies (3 atoms, 196 k-points, bands at 4 k-points): 23 s on 16 vCPUs (Intel Xeon).", "r²SCAN+rVV10 single point with independent-particle optics (3 atoms, 392 k-points, 37 bands, k·p interpolation between the k-points): 51 s on 4 vCPUs (Intel Xeon).", "r²SCAN+rVV10 single point with independent-particle optics (3 atoms, 392 k-points, 1 k-point for the optics, 6 empty bands): 17 s on 4 vCPUs (Intel Xeon).", "Together these used 11 vCPU-minutes."]}}